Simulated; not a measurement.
{"formula": "Ag2Au4Sn3", "space_group": "C2/m", "property": "optical response and colour of a metal", "method": {"name": "r²SCAN", "program": "dft", "known_error": "In our tests on 21 metals, its reflectance near 633 nm missed the measured one by 4 percentage points in the median, but by 19 to 28 in copper, TiN and AuAl₂, and in an earlier test by 38 in VN."}, "notes": ["The spectrum is that of independent particles, without local fields or spin–orbit coupling. The free electrons' damping isn't calculated, but taken as 0.1 eV. The transitions between bands are smeared by 0.1 eV, and their lifetimes, which would smooth peaks and dips, are left out.", "A reflectance is a flat surface's at normal incidence, and the colour is that of its mirror reflection in daylight. They and ε are means over polarisations. The film is free-standing and has that mean ε, and the sunlight is AM1.5G. The sphere is far smaller than the wavelength, and a value for a range is a mean over photon energy.", "r²SCAN puts the filled d bands of Ag and Au too high, so any transitions from them begin too low, in a true metal by some tenths of an eV.", "The lowest plasmon is taken as the first energy at which ε₁ rises through zero with an ε₂ under 2, or under 5 if that zero is sharp. The strongest peak of energy loss can lie far higher. Over 8 eV ε₁ often grazes zero, so the plasmon can be many eV wide, and another zero could have counted. Its energy hasn't been tested against measurement."], "caution": "The crystal's structure or ground state is in some doubt; see the notes after the results.", "structure": {"cell": {"a": 7.927, "b": 4.585, "c": 11.345, "beta": 103.52}, "sites": [["Ag", "4i", 0.2663, 0, 0.8023], ["Au", "4i", 0.1006, 0, 0.2969], ["Au", "4i", 0.3657, 0, 0.0954], ["Sn", "2a", 0, 0, 0], ["Sn", "4i", 0.4561, 0, 0.3625]], "relaxed_in": "r²SCAN", "starting_structure": "a calculated one from the Alexandria database"}, "values": {"unscreened_plasma_energy_of_free_electrons_eV": 5.81, "least_unscreened_plasma_energy_over_polarisations_eV": 4.22, "polarisation_of_plasmon_and_onset": "in the direction in which the crystal conducts best", "lowest_plasmon_eV": 11.11, "interband_onset_eV": null, "reflectance_percent": {"450 nm": 63, "550 nm": 65, "633 nm": 69, "650 nm": 70}, "permittivity_at_633_nm": {"ε1": -14, "ε2": 19}, "interband_ε2": {"0.5 eV": 36, "0.75 eV": 58, "1 eV": 58, "1.25 eV": 37, "1.5 eV": 25, "2 eV": 17, "3 eV": 10, "5 eV": 4.4}, "plasmonic_quality_−ε1/ε2_at_633_nm": 0.73, "colour_CIELAB": {"L*": 85, "a*": 3, "b*": 3, "C*": 4}, "sunlight_absorbed_by_an_opaque_piece_percent": 30, "daylight_through_a_10_nm_film_percent": 25, "width_of_hyperbolic_range_eV": 0.0, "absorption_of_a_small_sphere_in_water_um2_per_um3": {"400 to 700 nm": 17, "700 to 1350 nm": 3.5}, "mean_interband_ε2_from_800_to_2500_nm": 45}, "ground_state": {"method": "r²SCAN", "program": "dft", "energy_above_hull_meV_per_atom": 88, "magnetic_order": "none"}, "notes_on_the_results": {"notes": ["The free electrons' plasma energy is 5.81 eV (6.5 along b, 6.5 along a and 4.2 perpendicular to the ab plane). The plasmon is given for light polarised in the direction in which the crystal conducts best. With the transitions between bands, the lowest plasmon lies at 11.11 eV, where that polarisation's ε₁ rises through zero and ε₂, with the free electrons' part, is 1.4.", "Up to 8 eV, the mean ε₂ of the transitions between bands has a local peak of 64 at 0.9 eV. For light polarised in the direction in which the crystal conducts best, the ε₂ of the transitions between bands is already over 1 at 0.3 eV, the lowest energy that is looked at, so no onset is given. A clear window, in which it stays under 1 just above the plasmon, is looked for only where the plasmon lies under 5 eV.", "The absorption of a small sphere of it in water has no strong, clear peak between 0.5 and 5 eV, but rises to 113 μm² per μm³ by 5 eV. The sphere's plasmon needs ε₁ near −3.5 and a small ε₂.", "From 0.51 eV to 0.84 eV, ε₁ is negative for one polarisation and positive for another. But to count as hyperbolic it has to be larger in size than ε₂ in both, and no such range is 0.05 eV wide. Within that stretch it comes nearest at 0.64 eV, where ε is −57 + 49i along a and 24 + 83i perpendicular to the ab plane.", "The remaining notes are on the crystal's structure and ground state.", "The crystal's relaxation moved far from the starting structure.", "The crystal's structure is within 0.1 Å of space group R-3m."]}, "run_times": {"this_property": ["r²SCAN single point with independent-particle optics (9 atoms, 300 k-points, 137 bands, k·p interpolation between the k-points): 5.2 min on 4 vCPUs (Intel Xeon)."]}}